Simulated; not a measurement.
{"property": "how strain changes a hop's barrier", "host": "zinc-blende GaAs", "formula": "GaAs", "defect": "Y on a site of Ga paired with a vacancy of Ga", "symbol": "Y_Ga–v_Ga", "method": "Plane-wave PAW DFT, in a supercell of 256 sites with one k-point away from Γ, Gaussian smearing of 0.01 eV and no symmetry, at 0 K and without vibrations, dispersion or spin–orbit coupling. The starts are the lowest form and the highest saddle of the lowest path for long-range travel that a search with elastic bands had found in r²SCAN, without strain and with an older build. That path keeps the vacancy within 5.6 Å of the guest. r²SCAN relaxed the atoms to 0.005 eV/Å without strain, and to 0.01 at each strain of the series. The saddle, to twice those forces, came from a minimum-mode search that tested its curvature and order once but not its ends, and was mostly followed by relaxations across that mode and our own Newton steps along it. HSE06, PBEsol and DD-r²SCAN each moved the atoms again, without strain. Each method has its own lattice and elastic constants, and its cutoff's middle is 450 eV in r²SCAN, 390 eV in HSE06, 390 eV in PBEsol and 450 eV in DD-r²SCAN. DD-r²SCAN is a dielectric-dependent global hybrid on r²SCAN, whose 8.6% of exact exchange is the inverse of r²SCAN's optical permittivity. Each relaxed cell was searched for lower electronic states. A strained one starts from the unstrained structure and magnetic order, so another form may come lower under strain. Dipoles come from the stress less the perfect supercell's, averaged over the defect's own symmetry. Charged formation energies have Kumagai and Oba's correction, with r²SCAN's static permittivity and its slope in the strain. Their dipoles take the band edge's own slope, in place of the program's estimated offset. A barrier is a plain difference of energies.", "known_error": "This kind missed its check against measurements. The main methods missed five measured migration volumes, all small, by 93% of their mean size on average. Only one was in a host with a gap, germanium, where r²SCAN has the right sign but over twice the size. No saddle's anisotropy was checked. A migration volume can depend on the supercell's size, mostly in oxides and Ge. In r²SCAN a larger supercell changed 13 of 77 migration volumes by over 10% and 0.5 Å³, with a median of 19% among those. Ten of them were among the 32 in oxides, and two among the five in Ge.", "definitions": "Strain and stress are positive in tension. The conventional cell's a lies along x and its b in the plane of x and y, and tensors are listed as xx, yy, zz, yz, xz and xy. The elastic dipole is minus the formation energy's slope in the strain, with the atoms' chemical potentials fixed. The relaxation volume is that energy's slope in the pressure, where 1 Å³ is 6.24 meV/GPa. It's the crystal's change of volume at a fixed number of sites. An atom's listed neighbours are only its nearest, and may leave out bonds that are over about a tenth longer. So these volumes and the series leave out the new site that a vacancy's atom may take elsewhere, which its formation volume and enthalpy would include. A charged defect's values depend on where its electrons go, and have the Fermi level tied to the valence band's top unless they name the conduction band. Where a strain splits either edge, dipoles and slopes take its mean. The barrier is the saddle's energy over the lowest form's, which needn't lie beside it, and leaves out the defect's formation. The migration dipole is the saddle's less the mean over the lowest form's orientations, and a positive migration volume means that pressure raises the barrier. Under biaxial strain the crystal is a film on the named plane with a free face, and under uniaxial stress a bar along the named direction with free sides, both by linear elasticity. Slopes are for the printed orientation under each equivalent plane or direction. The series takes at each sign the one that lowers the energy most, as if the defect could turn, and does so for the form and the saddle separately, so it gives the easiest copy of this hop, which needn't be enough for long-range travel. The barrier's slopes hold only while a strain splits the lowest form's orientations by less than kT.", "notes": ["This charge needn't be the stable one at a given Fermi level.", "In r²SCAN the correction for the charge's images gives +3 Å³ of the relaxation volume of the lowest form, which is less sure for that.", "PBEsol has no value for the saddle, since an atom moved 0.43 Å from r²SCAN's structure.", "In r²SCAN the correction for the charge's images gives +3 Å³ of the relaxation volume of the saddle, which is less sure for that."], "host_crystal": {"space_group": "F-43m", "a_b_c_Å": {"r²SCAN": [5.668, 5.668, 5.668], "HSE06": [5.684, 5.684, 5.684], "PBEsol": [5.659, 5.659, 5.659], "DD-r²SCAN": [5.658, 5.658, 5.658]}, "volume_per_atom_Å3": {"r²SCAN": 22.76, "HSE06": 22.95, "PBEsol": 22.66, "DD-r²SCAN": 22.64}, "bulk_modulus_GPa": {"r²SCAN": 72, "HSE06": 72, "PBEsol": 69, "DD-r²SCAN": 75}, "elastic_constants_in_r²SCAN_GPa": {"C11": 117, "C12": 50, "C44": 60}, "band_gap_eV": {"r²SCAN": 0.96, "HSE06": 1.28, "PBEsol": 0.43, "DD-r²SCAN": 1.4}, "gap_under_pressure_meV_per_GPa": {"r²SCAN": 110.7, "HSE06": 117.0, "PBEsol": 107.0, "DD-r²SCAN": 113.9}}, "lowest_form": {"charge": -3, "net_spin_μB": 0, "structure_in_r²SCAN": {"point_group_within_0.04_Å": "m", "in_words": "One Y lies between the sites, with 1 As at 2.63 Å, 4 As at 2.83 to 2.93 Å and 2 Ga at 3.11 Å. A site of Ga, which in the perfect crystal has 4 neighbours at a mean 2.45 Å, is empty, with 1 As at 2.13 Å, 2 As at 2.52 Å and 1 As at 3.06 Å from its middle. A site of Ga, which in the perfect crystal has 4 neighbours at a mean 2.45 Å, is empty, with 1 As at 2.16 Å and 3 As at 2.34 to 2.41 Å from its middle. The host's other largest moves are As by 0.60 Å and As by 0.33 Å.", "nearest_atoms_Å": ["Y 0.07 -0.07 -0.52", "As 2.60 -2.60 1.51", "As -2.70 2.70 1.51", "As -0.38 0.38 2.04", "As -2.78 0.02 -1.15", "As -0.02 2.78 -1.15", "As 2.81 0.09 -1.20", "As -0.09 -2.81 -1.20", "Ga -1.63 -1.54 -2.67", "Ga 1.54 1.63 -2.67"]}, "Bader_charges_and_volumes_in_r²SCAN": "Y +1.81 e and 16.0 Å³; the perfect host's As -0.77 e and 28.9 Å³; the perfect host's Ga +0.77 e and 16.6 Å³", "elastic_dipole_eV": {"r²SCAN": [-0.5, -0.5, 3.9, 1.1, -1.1, 3.9], "HSE06": [-0.9, -0.9, 3.3, 1.2, -1.2, 3.8], "PBEsol": [-3.4, -3.4, -0.5, 1.3, -1.3, 3.7], "DD-r²SCAN": [-0.1, -0.1, 4.5, 1.1, -1.1, 3.9]}, "relaxation_volume_Å3": {"r²SCAN": 2.1, "HSE06": 1.1, "PBEsol": -5.6, "DD-r²SCAN": 3.0}, "relaxation_volume_with_the_Fermi_level_at_the_conduction_band_Å3": {"r²SCAN": -51.1, "HSE06": -55.2, "PBEsol": -57.0, "DD-r²SCAN": -51.8}}, "saddle": {"charge": -3, "net_spin_μB": 0, "structure_in_r²SCAN": {"point_group_within_0.04_Å": "1", "in_words": "One Y has 4 As at 2.71 to 2.75 Å and 1 Ga at 3.26 Å, and lies 0.38 Å from a site of Ga, which in the perfect crystal has 4 neighbours at a mean 2.45 Å. One Ga lies between the sites, with 1 As at 2.35 Å, 3 As at 2.69 to 2.80 Å and 1 Y at 3.26 Å. One As has 3 Ga at 2.35 to 2.39 Å, and lies 0.67 Å from a site of As, which in the perfect crystal has 4 neighbours at a mean 2.45 Å. A site of Ga, which in the perfect crystal has 4 neighbours at a mean 2.45 Å, is empty, with 2 As at 2.03 to 2.18 Å, 1 As at 2.38 Å and 1 As at 3.12 Å from its middle. A site of Ga, which in the perfect crystal has 4 neighbours at a mean 2.45 Å, is empty, with 2 As at 2.19 to 2.21 Å and 2 As at 2.39 to 2.41 Å from its middle. The host's other largest moves are As by 0.52 Å, As by 0.38 Å, Ga by 0.35 Å and As by 0.30 Å.", "nearest_atoms_Å": ["Y 2.62 -1.47 0.90", "Ga 0.21 0.34 -0.32", "As -2.08 0.66 0.10", "As 0.62 -2.56 -0.64", "As -1.61 2.93 2.35", "As -1.67 -2.38 -3.02", "As 1.04 0.30 -2.96", "As 1.02 0.18 2.35", "Ga -3.26 1.60 -1.76", "Ga -3.25 -1.20 1.04", "As 1.06 2.90 -0.40", "As 4.09 -2.81 2.74", "As 3.98 0.45 -0.52", "Ga 2.61 1.88 -1.98"]}, "Bader_charges_and_volumes_in_r²SCAN": "Y +1.74 e and 17.4 Å³; Ga +0.69 e and 17.2 Å³; As -0.66 e and 28.9 Å³", "elastic_dipole_eV": {"r²SCAN": [5.3, -0.1, -1.1, -4.7, 0.9, 1.5], "HSE06": [5.2, -0.1, -1.4, -4.4, 0.7, 0.9], "DD-r²SCAN": [6.0, 0.3, -0.7, -4.7, 0.8, 1.3]}, "relaxation_volume_Å3": {"r²SCAN": 3.1, "HSE06": 2.7, "DD-r²SCAN": 4.0}, "relaxation_volume_with_the_Fermi_level_at_the_conduction_band_Å3": {"r²SCAN": -50.1, "HSE06": -53.5, "DD-r²SCAN": -50.8}}, "hop": {"largest_moves_between_its_ends": "Ga by (0.0, 2.8, 2.8) Å", "barrier_eV": {"r²SCAN": 2.33, "HSE06": 2.32, "DD-r²SCAN": 2.41}, "migration_dipole_eV": {"r²SCAN": [4.4, -1.0, -2.0, -4.7, 0.9, 1.5], "HSE06": [4.7, -0.6, -1.8, -4.4, 0.7, 0.9], "DD-r²SCAN": [4.6, -1.0, -2.1, -4.7, 0.8, 1.3]}, "migration_volume_Å3": {"r²SCAN": 1.0, "HSE06": 1.7, "DD-r²SCAN": 1.0}, "slopes_of_the_barrier": {"meV_per_%_of_biaxial_strain": {"(0 0 1)": {"r²SCAN": -51, "HSE06": -57, "DD-r²SCAN": -53}, "(0 1 0)": {"r²SCAN": -32, "HSE06": -34, "DD-r²SCAN": -34}, "(1 0 0)": {"r²SCAN": 68, "HSE06": 64, "DD-r²SCAN": 70}}, "meV_per_%_of_strain_under_uniaxial_stress": {"[1 1 0]": {"r²SCAN": -40, "HSE06": -37, "DD-r²SCAN": -39}, "[1 -1 0]": {"r²SCAN": -10, "HSE06": -18, "DD-r²SCAN": -13}, "[1 0 -1]": {"r²SCAN": -7, "HSE06": -9, "DD-r²SCAN": -8}, "[0 1 1]": {"r²SCAN": 81, "HSE06": 77, "DD-r²SCAN": 82}, "[0 1 -1]": {"r²SCAN": -14, "HSE06": -13, "DD-r²SCAN": -13}, "[1 0 1]": {"r²SCAN": -25, "HSE06": -24, "DD-r²SCAN": -25}}}, "classical_rates_with_an_assumed_prefactor_of_1e13_per_s": {"at_400_°C": {"log10_of_hops_per_s": {"r²SCAN": -4.4, "HSE06": -4.4, "DD-r²SCAN": -5.1}, "factor_at_1_GPa_of_pressure": {"r²SCAN": 0.9, "HSE06": 0.83, "DD-r²SCAN": 0.89}, "range_of_the_methods_in_decades": 0.7}}}, "agreement_of_the_methods": "Each of the defect's volumes and slopes has 3 to 4 methods. Of the 14 that aren't close to zero, they differ on the sign of 1 (the volume of the lowest form), and their range is a median 9% of the largest size.", "series_in_r²SCAN": {"hydrostatic_pressure": {"volume_change_%": [-1.5, 0.0, 1.5], "pressure_GPa": [1.13, 0.0, -1.05], "lowest_form": {"mean_distance_from_Y_to_its_5_nearest_As_Å": [2.817, 2.827, 2.838], "mean_distance_from_an_empty_site_of_Ga_to_its_neighbours_Å": [2.42, 2.442, 2.463]}, "saddle": {"mean_distance_from_Y_to_its_4_nearest_As_Å": [2.725, 2.73, 2.739], "mean_distance_from_an_empty_site_of_Ga_to_its_neighbours_less_any_that_has_left_its_site_Å": [2.343, 2.364, 2.387]}, "barrier_eV": [2.326, 2.326, 2.314]}, "biaxial_strain_on_(0 0 1)_unless_another_is_named": {"strain_%": [-2.0, -1.0, 0.0, 1.0, 2.0], "stress_GPa": [-2.68, -1.29, 0.0, 1.2, 2.31], "volume_change_per_unit_strain": 1.15, "lowest_form": {"plane": ["(0 0 1)", "(0 0 1)", null, "(0 1 0)", "(0 1 0)"], "mean_distance_from_Y_to_its_5_nearest_As_Å": [2.803, 2.814, 2.827, 2.833, 2.84], "mean_distance_from_an_empty_site_of_Ga_to_its_neighbours_Å": [2.414, 2.428, 2.442, 2.46, 2.48]}, "saddle": {"plane": ["(1 0 0)", "(1 0 0)", null, "(0 0 1)", "(0 0 1)"], "mean_distance_from_Y_to_its_4_nearest_As_Å": [2.726, 2.728, 2.73, 2.735, 2.741], "mean_distance_from_an_empty_site_of_Ga_to_its_neighbours_less_any_that_has_left_its_site_Å": [2.33, 2.346, 2.364, 2.384, 2.409]}, "barrier_eV": [2.263, 2.303, 2.326, 2.287, 2.219]}, "uniaxial_stress_along_[1 1 0]_unless_another_is_named": {"strain_%": [-1.0, 0.0, 1.0], "stress_GPa": [-1.26, 0.0, 1.19], "volume_change_per_unit_strain": 0.56, "lowest_form": {"direction": ["[1 -1 0]", null, "[1 0 -1]"], "mean_distance_from_Y_to_its_5_nearest_As_Å": [2.825, 2.827, 2.833], "mean_distance_from_an_empty_site_of_Ga_to_its_neighbours_Å": [2.434, 2.442, 2.45]}, "saddle": {"direction": ["[0 1 1]", null, "[1 1 0]"], "mean_distance_from_Y_to_its_4_nearest_As_Å": [2.73, 2.73, 2.734], "mean_distance_from_an_empty_site_of_Ga_to_its_neighbours_less_any_that_has_left_its_site_Å": [2.353, 2.364, 2.38]}, "barrier_eV": [2.306, 2.326, 2.301]}}, "run_times": ["r²SCAN relaxation and search for lower states of the perfect supercell, in the DFT code (256 atoms): 281 s on 32 vCPUs (AMD EPYC).", "r²SCAN relaxation and search for lower states, in the DFT code (255 atoms): 605 s on 32 vCPUs (Intel Xeon).", "r²SCAN relaxations and searches for lower states under strain of the perfect supercell, in the DFT code, 8 runs (256 atoms): 473 to 864 s each on 32 vCPUs (AMD EPYC).", "r²SCAN relaxations and searches for lower states under strain, in the DFT code (255 atoms): 5,054 s on 32 vCPUs (Intel Xeon).", "r²SCAN saddle search and search for lower states, in the DFT code (255 atoms): 2,789 s on 32 vCPUs (Intel Xeon).", "r²SCAN saddle searches and searches for lower states under strain, in the DFT code (255 atoms): 4,291 s on 32 vCPUs (AMD EPYC).", "HSE06 relaxation and search for lower states of the perfect supercell, in the DFT code (256 atoms): 90 s on one H200.", "HSE06 relaxation and search for lower states, in the DFT code (255 atoms): 106 s on one H100.", "HSE06 saddle search and search for lower states, in the DFT code (255 atoms): 119 s on one H100.", "PBEsol relaxation and search for lower states of the perfect supercell, in the DFT code (256 atoms): 171 s on 32 vCPUs (AMD EPYC).", "PBEsol relaxation and search for lower states, in the DFT code (255 atoms): 716 s on 32 vCPUs (Intel Xeon).", "PBEsol saddle search and search for lower states, in the DFT code (255 atoms): 1,096 s on 32 vCPUs (AMD EPYC).", "DD-r²SCAN relaxation and search for lower states of the perfect supercell, in the DFT code (256 atoms): 122 s on one H200.", "DD-r²SCAN relaxation and search for lower states, in the DFT code (255 atoms): 138 s on one H100.", "DD-r²SCAN saddle search and search for lower states, in the DFT code (255 atoms): 137 s on one H100."]}